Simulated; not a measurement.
{"formula": "Y5Ir2Sn", "space_group": "I4/mcm", "property": "relaxed structure and formation energy", "method": {"name": "r²SCAN", "program": "dft", "known_error": "On alloys and other crystals with few anions or none in our tests, it missed measured formation enthalpies by 0.05 eV per atom and volumes by 1.5% on average. Its competing phases and elements may have used any of our builds. Put on one zero, their energies agreed within 0.13 meV per atom in nine of ten, but about one magnetic run in fifty ended in another state."}, "notes": ["A learned potential took the relaxation's first steps, and DFT finished it. No distortion of lower symmetry was looked for, except any that an order of spins or orbitals brings, so the crystal may be unstable against one.", "The values with spin–orbit coupling rest on a further run, with no atom moved and the spins started along c. All the others leave it out.", "The hull is built from a list of measured and predicted phases of these elements, in the same method. Most of those were relaxed by a learned potential and then loosely by DFT, which in a few left the potential's cell as it was.", "In our tests the cohesive energies of 22 transition metals missed by 0.4 eV per atom on average, and a compound carries its elements' errors in proportion.", "The states at the Fermi level are averaged over about 0.1 eV.", "A label such as Y1 counts that element's sites, in the structure's order.", "The formation energy is relative to hcp Y (ferromagnetic in r²SCAN, unlike the real metal; the moments lower that metal by about 40 meV per Y atom), fcc Ir and grey Sn.", "Our list of phases has no other structure of this formula, so none was compared.", "r²SCAN puts grey tin, the reference for Sn, about 0.1 eV per atom too far below white tin, the metal (against the real difference in Mehl et al., arXiv:2010.07168). So a metal's formation energy can be about 0.1 eV too high for each Sn atom, as our fit to measured intermetallics also finds, with a wide scatter. That changes its energy above the hull only where elemental Sn is a competing phase."], "caution": "Some of these results are doubtful; see the notes after them.", "structure": {"cell": {"a": 7.731, "c": 13.682}, "sites": [["Y", "4c", 0, 0, 0], ["Y", "16l", 0.1596, 0.6596, 0.1337], ["Ir", "8h", 0.3609, 0.8609, 0], ["Sn", "4a", 0, 0, 0.25]], "relaxed_in": "r²SCAN", "before_relaxation": {"source": "a calculated one from the Alexandria database", "space_group": "I4/mcm", "cell": {"a": 7.796, "c": 13.519}, "sites": [["Y", "4c", 0, 0, 0], ["Y", "16l", 0.1593, 0.6593, 0.1349], ["Ir", "8h", 0.3616, 0.8616, 0], ["Sn", "4a", 0, 0, 0.25]]}}, "values": {"formation_energy_eV_per_atom": -0.816, "energy_above_hull_meV_per_atom": 27, "cohesive_energy_eV_per_atom": 5.58, "band_gap_eV": 0.0, "states_at_fermi_level_per_eV_per_atom": 0.91, "unenhanced_sommerfeld_coefficient_mJ_per_K2_per_mol_of_atoms": 2.15, "density_g_per_cm3": 7.7, "volume_Å3_per_atom": 25.55, "magnetic_order": "ferromagnetic", "kind_of_order_is_decided_in_this_method": false, "net_moment_μB_per_formula_unit": 0.42, "formation_energy_with_spin_orbit_eV_per_atom": -0.813, "band_gap_with_spin_orbit_eV": 0.0, "states_at_fermi_level_with_spin_orbit_per_eV_per_atom": 0.83, "dimensions_of_bonding": 3, "is_polar": false, "nearest_neighbours_Å": {"Y–Ir": 2.86, "Y–Sn": 3.31}, "neighbours": {"Y1": "4 Ir at 2.99 Å, 2 Sn at 3.42 Å and 8 Y at 3.43 Å", "Y2": "3 Ir (1 at 2.86 and 2 at 2.95 Å), 2 Sn at 3.31 Å and 5 Y at 3.43 to 3.75 Å", "Ir": "8 Y (2 at 2.86, 4 at 2.95 and 2 at 2.99 Å) and 1 Ir at 3.04 Å", "Sn": "10 Y (8 at 3.31 and 2 at 3.42 Å)"}, "lowest_mixture_of_other_formulas": [{"formula": "Y5Ir3", "space_group": "P4/ncc", "share_of_atoms": 0.667, "formation_energy_eV_per_atom": -0.832, "structure_is_from": "the Materials Project"}, {"formula": "Y5Sn3", "space_group": "P6_3/mcm", "share_of_atoms": 0.333, "formation_energy_eV_per_atom": -0.866, "structure_is_from": "the Materials Project"}], "energy_above_that_mixture_meV_per_atom": 27}, "notes_on_the_results": {"notes": ["The magnetic order is undecided, since the lowest states are too close to rank with confidence. DFT often gives a metal weak moments that the real one lacks, so this one's may not be real."]}, "run_times": {"relaxation_and_ground_state": ["The learned potential PET-MAD, first guess at the structure, which DFT may not use (16 atoms): 10 s on 4 vCPUs (AMD EPYC).", "r²SCAN single point, 6 runs (16 atoms): from 11 s (75 k-points, light settings) to 60 s (75 k-points, spin-polarised, light settings) on 4 vCPUs, summing to 3.1 min.", "r²SCAN single point, 5 runs (16 atoms): from 8 s (245 k-points) to 44 s (245 k-points, spin-polarised) on 16 vCPUs, summing to 2.1 min.", "r²SCAN relaxation, 2 runs (16 atoms, 5×5×5 k-mesh, 5 steps): 12 s and 30 s (spin-polarised) on 16 vCPUs.", "r²SCAN single point with band energies (16 atoms, 245 k-points, bands at 70 k-points, spin-polarised): 59 s on 16 vCPUs (AMD EPYC).", "r²SCAN single point with density of states (16 atoms, 75 k-points, 600-point k-mesh for the density of states, spin-polarised): 28 s on 16 vCPUs (AMD EPYC).", "r²SCAN+SOC single point with density of states (16 atoms, 75 k-points, 600-point k-mesh for the density of states): 50 s on 16 vCPUs (AMD EPYC).", "Together these used 95 vCPU-minutes."]}}